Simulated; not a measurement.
{"title": "H₂O(g) → OH* + H*, at the two atoms of one dimer (bare Ga and bare P) on GaP(001)-2×4 with mixed dimers", "sort": "dissociative adsorption", "process": "epitaxy on GaP from the vapour, or its doping, pretreatment or contamination", "equation": "H₂O(g) → OH* + H*", "surface": "GaP(001)-2×4 with mixed dimers: one Ga–P dimer on a whole layer of paired Ga atoms. It is clean. The site is the two atoms of one dimer (Ga and P), which are bare. In the equation, * marks a group on the surface.", "molecules": ["water"], "series": [{"series": "dissociative adsorption, as the crystal changes (reaction: H₂O(g) → OH* + H*; face: (001)-2×4 with mixed dimers; cover of the other sites: none; site: the two atoms of one dimer)", "what_changes": "the crystal", "here": "GaP, at the two atoms of one dimer (bare Ga and bare P)"}, {"series": "dissociative adsorption, as the reaction changes (crystal: GaP; face: (001)-2×4 with mixed dimers; cover of the other sites: none; at the two atoms of one dimer (bare Ga and bare P))", "what_changes": "the reaction", "here": "H₂O(g) → OH* + H*"}, {"series": "dissociative adsorption, as the face changes (reaction: H₂O(g) → OH* + H*; crystal: GaP; cover of the other sites: none)", "what_changes": "the face", "here": "(001)-2×4 with mixed dimers, at the two atoms of one dimer (bare Ga and bare P)"}], "method": {"slab": "The slab has 7 atomic layers, and was built at the bulk's r²SCAN+rVV10 lattice constants. Its lowest two layers are held, as is the underside's ending of H on three dangling bonds in four. The top's reconstruction and cover were chosen, and weren't tested against others. For this record DFT relaxed all but the 56 held atoms of the slab's 124 (Ga₅₀P₅₀H₂₄), in a periodic cell of 15.38 by 15.38 Å at 90° (2.36 nm²) that is 25 Å high. Any DFT that went into making the slab beforehand, as for its lattice constants, was done in our DFT code, another plane-wave PAW code.", "dft": "Plane-wave PAW DFT in VASP 6.6.1, with a cutoff of 500 eV, the single k-point (0.25, 0.25), Gaussian smearing of 0.02 eV and a dipole correction. Each gas is one molecule in a box, at the same cutoff. The PAW datasets are VASP's Ga_d, H_GW, O_GW_new and P_h, whose projectors are applied in real space on slabs. Structures were converged on r²SCAN+rVV10's own forces, to 0.03 eV/Å unless a doubt says otherwise, by our optimiser, in which a learned potential only chooses the next point. Each energy is then a single point from a fresh start, with its total moment held at a whole number. Where a closed shell on a slab had orbitals that polarise easily, or a narrow gap, a start with opposed moments was tried too, and a triplet if that won, if the gap was narrow or, in r²SCAN+rVV10, if one atom had filled and empty levels close together. A molecule with a small gap was tried at other total moments. Other methods began from r²SCAN+rVV10's moments, and on a slab kept an open shell's total. The lowest state is given, and that search can miss a lower one. The values in HSE06-D3(BJ), rev-vdW-DF2 and RPBE are such single points on r²SCAN+rVV10's structures, and not those methods' own minima or saddles. RPBE has no dispersion term, so can put a state that dispersion binds, as it does a large adsorbed molecule, far too high. Short launches in RPBE start each run, seed its spins, and print the charges of r²SCAN+rVV10's orbitals, which they then hold still. Their energies and forces, of which VASP can warn, aren't used.", "search": "Paths were searched with the potential PET-MAD (PET-MAD-S 1.6, learned from r²SCAN without spin), with D3(BJ) added. From 2 choices of reacting atoms it relaxed 97 poses with the bonds half made, tried to climb from 15 of them to saddles, and drove the bonds from 10 other starts, and found 15 paths, repeats included. The choices were of these sorts: OH goes to the Ga atom and H to the P atom; OH goes to the P atom and H to the Ga atom. One of the lowest paths was then tried in DFT. Each saddle has a negative curvature in DFT, and was followed down on both sides. A lower path, or another reaction altogether, may exist. Any barrier between the gas and the path's start wasn't searched for in DFT.", "zero_point_terms": "They are harmonic, from the vibrations of 9 atoms at and around the reacting bonds, with all the others held. Each is for r²SCAN+rVV10's own states, and needn't suit a method whose value is between others. DFT's are from central differences of 0.03 Å, which soften the turning of an X–H, so that a free H₂'s or HF's reads up to about 200i cm⁻¹. "}, "known_errors": ["This sort of step missed our check against measurements. Against 3 measured activation energies of hydrides' and HCl's sticking on Si(001) and Ge(001), with zero-point terms added and the lowest of our mechanisms for each, r²SCAN+rVV10 was off by 0.33 eV on average (98% of their mean size), and too low in each. On the same structures the error was 0.26 eV (77%) in HSE06-D3(BJ), 0.21 eV (62%) in rev-vdW-DF2, 0.19 eV (57%) in RPBE. An apparent activation energy of sticking is only a rough measure of the saddle's energy from the gas. These checks, and any counts of repeated searches, are from calculations in our DFT code, another code. On our DFT code's structures for 81 cases, VASP's barriers and energies differed from that code's by a mean 0.016 eV in r²SCAN+rVV10 (1.4% of their mean size), by 0.009 eV or less in HSE06-D3(BJ) and RPBE (under 1%), and by 0.031 eV in rev-vdW-DF2 (3%). In the 38 quickest of 64 cases that were repeated whole, r²SCAN+rVV10's values differed by a median 0.013 eV (1%). But three of those searches ended with another path or site, and had values up to fourfold, or 1.5 eV, apart.", "In 94 random steps of this kind, a second search with two to four times the tries found a path more than 0.1 eV lower, or one with no barrier, in 6, where barriers averaged 1.0 eV. Six slower ones hadn't ended, and neither search can find a mechanism that wasn't among its routes.", "In our DFT code, a finer k-mesh moved barriers and reaction energies by under 0.01 eV on average (under 1%), and by 0.17 eV at most.", "Energies are electronic ones, extrapolated to no smearing, with no zero-point, thermal or entropy terms and no spin–orbit coupling. They hold for this slab and coverage, and the slab's size wasn't varied for this case."], "reacting_bonds": {"site_and_mechanism": "OH goes to the Ga atom and H to the P atom", "bonds_to_form": ["O125–Ga2", "H126–P3"], "bonds_to_break": ["O125–H126"]}, "outcome": "One saddle was found on the path.", "values": [{"quantity": "barrier", "definition": "The energy of the saddle less that of the path's start.", "eV": {"r²SCAN+rVV10": 0.71, "HSE06-D3(BJ)": 0.78, "rev-vdW-DF2": 0.67, "RPBE": 0.75}, "agreement": "The slab's 3 methods with dispersion span 0.11 eV, or 15% of r²SCAN+rVV10's value.", "zero_point_term_to_add_eV": {"r²SCAN+rVV10": -0.15}}, {"quantity": "saddle's energy from the gas", "definition": "The energy of the saddle less that of the reactants apart. It's negative where the saddle lies below the gas's level.", "eV": {"r²SCAN+rVV10": 0.09, "HSE06-D3(BJ)": 0.24, "rev-vdW-DF2": 0.2, "RPBE": 0.55}, "agreement": "The slab's 3 methods with dispersion agree on the sign, and span 0.15 eV. RPBE, without dispersion, has the same sign as r²SCAN+rVV10.", "zero_point_term_to_add_eV": {"r²SCAN+rVV10": -0.07}}, {"quantity": "reverse barrier", "definition": "The energy of the saddle less that of the path's end.", "eV": {"r²SCAN+rVV10": 0.92, "HSE06-D3(BJ)": 0.98, "rev-vdW-DF2": 0.88, "RPBE": 0.95}, "agreement": "The slab's 3 methods with dispersion span 0.10 eV, or 11% of r²SCAN+rVV10's value.", "zero_point_term_to_add_eV": {"r²SCAN+rVV10": -0.06}}, {"quantity": "adsorption energy", "definition": "The energy of the path's start less that of the reactants apart. It's negative where the gas binds, before it reacts. Only places near the reacting sites were searched.", "eV": {"r²SCAN+rVV10": -0.61, "HSE06-D3(BJ)": -0.55, "rev-vdW-DF2": -0.47, "RPBE": -0.2}, "agreement": "The slab's 3 methods with dispersion agree on the sign, and span 0.14 eV, or 23% of r²SCAN+rVV10's value. RPBE, without dispersion, has the same sign as r²SCAN+rVV10.", "zero_point_term_to_add_eV": {"r²SCAN+rVV10": 0.08}}, {"quantity": "reaction energy", "definition": "The energy of the path's end less that of the reactants apart. It's negative where the step releases energy. The product is the minimum in which this path ends, and may not be the lowest.", "eV": {"r²SCAN+rVV10": -0.82, "HSE06-D3(BJ)": -0.74, "rev-vdW-DF2": -0.68, "RPBE": -0.4}, "agreement": "The slab's 3 methods with dispersion agree on the sign, and span 0.14 eV, or 17% of r²SCAN+rVV10's value. RPBE, without dispersion, has the same sign as r²SCAN+rVV10.", "zero_point_term_to_add_eV": {"r²SCAN+rVV10": -0.01}}], "rate_constants": {"about": "log₁₀ of rates in s⁻¹ over one saddle at one site, by harmonic transition-state theory. Each takes its method's energies, and r²SCAN+rVV10's quantum vibrations of the atoms that the zero-point terms cover, with those under 50 cm⁻¹ raised to that. The spread is that of the methods with dispersion. It isn't the whole error, since tunnelling, other paths, anharmonic motion and the other atoms' entropy are left out. None is given where a barrier is too low for the theory, or from a molecule that the method binds by under 3kT. They haven't been checked against measurements, and aren't rates of growth or etching.", "tables": [{"of": "From the gas over the saddle. It's for a free site and an ideal gas at 1 Torr, and holds while adsorbed molecules mostly desorb again. None is given where they would mostly fill the site.", "rates": [{"celsius": 400, "log10_per_second": {"r²SCAN+rVV10": 2.4, "HSE06-D3(BJ)": 1.3, "rev-vdW-DF2": 1.5, "RPBE": -1.1}, "spread_in_decades": 1.1}, {"celsius": 550, "log10_per_second": {"r²SCAN+rVV10": 2.5, "HSE06-D3(BJ)": 1.6, "rev-vdW-DF2": 1.8, "RPBE": -0.4}, "spread_in_decades": 0.9}, {"celsius": 700, "log10_per_second": {"r²SCAN+rVV10": 2.6, "HSE06-D3(BJ)": 1.8, "rev-vdW-DF2": 2.0, "RPBE": 0.2}, "spread_in_decades": 0.8}]}, {"of": "From the path's start over the saddle. The molecule can desorb instead, so this doesn't rank gases by how readily they react.", "rates": [{"celsius": 400, "log10_per_second": {"r²SCAN+rVV10": 7.6, "HSE06-D3(BJ)": 7.1, "rev-vdW-DF2": 7.9, "RPBE": null}, "spread_in_decades": 0.8}, {"celsius": 550, "log10_per_second": {"r²SCAN+rVV10": 8.4, "HSE06-D3(BJ)": 7.9, "rev-vdW-DF2": 8.6, "RPBE": null}, "spread_in_decades": 0.7}, {"celsius": 700, "log10_per_second": {"r²SCAN+rVV10": 8.9, "HSE06-D3(BJ)": 8.5, "rev-vdW-DF2": 9.1, "RPBE": null}, "spread_in_decades": 0.6}]}, {"of": "Backwards from the path's end over the saddle.", "rates": [{"celsius": 400, "log10_per_second": {"r²SCAN+rVV10": 5.9, "HSE06-D3(BJ)": 5.5, "rev-vdW-DF2": 6.2, "RPBE": 5.7}, "spread_in_decades": 0.7}, {"celsius": 550, "log10_per_second": {"r²SCAN+rVV10": 7.1, "HSE06-D3(BJ)": 6.7, "rev-vdW-DF2": 7.3, "RPBE": 6.9}, "spread_in_decades": 0.6}, {"celsius": 700, "log10_per_second": {"r²SCAN+rVV10": 7.9, "HSE06-D3(BJ)": 7.6, "rev-vdW-DF2": 8.1, "RPBE": 7.7}, "spread_in_decades": 0.5}]}]}, "notes": ["HSE06-D3(BJ)'s exact exchange is on VASP's coarser grid (PRECFOCK = Fast). "], "states": {"about": "All of these are r²SCAN+rVV10's, unless a key names another method. An atom's number is its place in the cell, and a bonded neighbour is any atom within about 1.3 times the sum of the covalent radii, which at a saddle can be a mere contact. Energies count from the surface before the step, with any arriving gas far away. An imaginary wavenumber is from DFT's curvature along a direction that the optimiser's model gave, so its size is roughly a lower limit. Stiff vibrations are the harmonic ones above 1300 cm⁻¹, of the atoms around the reacting bonds alone. A slab's gap and edges are those of the whole thin slab at its k-points, surface states and underside included, so they aren't the material's own. Those points omit Γ, so they can overstate even the slab's gap, and serve only to compare states. Where a molecule has no bound empty level, its LUMO is a state of its box. The dipole is the whole cell's, and is positive where its positive end is on top. Bader's charges are from VASP's smooth valence density, in basins that critic2 found, and in tests lay up to 0.23 e from those of our DFT code (about 6% of Si's, and 10% of H's). ", "in_order": [{"state": "the surface before the step", "is": "a minimum", "bonded_neighbours_Å": {"Ga2": "P3 2.38, Ga11 2.51, Ga10 2.51", "P3": "Ga2 2.38, Ga15 2.38, Ga14 2.39"}, "bader_charges_e": {"Ga2": 0.41, "P3": -0.76}, "gap_eV": {"r²SCAN+rVV10": 1.48, "HSE06-D3(BJ)": 1.94}, "band_edges_from_the_vacuum_eV": {"r²SCAN+rVV10": {"highest_filled": -4.89, "lowest_empty": -3.41}, "HSE06-D3(BJ)": {"highest_filled": -5.05, "lowest_empty": -3.12}}, "dipole_e_Å": -0.29}, {"state": "the arriving gas", "is": "a molecule of H₂O", "lengths_Å": {"O125–H126": 0.96}, "stiff_vibrations_per_cm": [1631, 3777, 3881], "bonded_neighbours_Å": {"O125": "H127 0.96, H126 0.96", "H126": "O125 0.96"}, "bader_charges_e": {"O125": -1.24, "H126": 0.61}, "homo_lumo_gap_eV": {"r²SCAN+rVV10": 7.2, "HSE06-D3(BJ)": 7.96}}, {"state": "the path's start", "is": "a minimum", "energy_eV": -0.61, "lengths_Å": {"O125–Ga2": 2.21, "H126–P3": 2.78, "O125–H126": 0.97}, "stiff_vibrations_per_cm": [1596, 3648, 3794], "bonded_neighbours_Å": {"Ga2": "O125 2.21, P3 2.40, Ga11 2.50, Ga10 2.52", "P3": "Ga15 2.38, Ga14 2.39, Ga2 2.40", "O125": "H127 0.97, H126 0.97, Ga2 2.21", "H126": "O125 0.97"}, "bader_charges_e": {"Ga2": 0.55, "P3": -0.83, "O125": -1.29, "H126": 0.68, "sum over the atoms from the gas": 0.04}, "gap_eV": {"r²SCAN+rVV10": 1.49, "HSE06-D3(BJ)": 1.95}, "dipole_e_Å": 0.19}, {"state": "the saddle", "is": "a saddle", "energy_eV": 0.09, "lengths_Å": {"O125–Ga2": 1.95, "H126–P3": 1.6, "O125–H126": 1.43}, "angles_deg": {"H126–O125–Ga2": 81, "O125–H126–P3": 139}, "imaginary_wavenumber_per_cm": 1017, "stiff_vibrations_per_cm": [1327, 3784], "bonded_neighbours_Å": {"Ga2": "O125 1.95, P3 2.48, Ga11 2.50, Ga10 2.52", "P3": "H126 1.60, Ga15 2.39, Ga14 2.39, Ga2 2.48", "O125": "H127 0.96, Ga2 1.95", "H126": "P3 1.60"}, "bader_charges_e": {"Ga2": 0.69, "P3": -0.73, "O125": -1.2, "H126": 0.24, "sum over the atoms from the gas": -0.36}, "gap_eV": {"r²SCAN+rVV10": 1.48, "HSE06-D3(BJ)": 1.95}, "dipole_e_Å": -0.23}, {"state": "the path's end", "is": "a minimum", "energy_eV": -0.82, "lengths_Å": {"O125–Ga2": 1.82, "H126–P3": 1.41, "O125–H126": 3.32}, "stiff_vibrations_per_cm": [2407, 3813], "bonded_neighbours_Å": {"Ga2": "O125 1.82, P3 2.51, Ga11 2.52, Ga10 2.53", "P3": "H126 1.41, Ga15 2.42, Ga14 2.43, Ga2 2.51", "O125": "H127 0.96, Ga2 1.82", "H126": "P3 1.41"}, "bader_charges_e": {"Ga2": 0.83, "P3": -0.12, "O125": -1.26, "H126": -0.41, "sum over the atoms from the gas": -1.06}, "gap_eV": {"r²SCAN+rVV10": 1.44, "HSE06-D3(BJ)": 1.88}, "dipole_e_Å": -0.45}]}, "structures": {"about": "Positions in Å of the reacting groups and the atoms that hold them, with the vacuum along +z. The slab is periodic in its plane, so two bonded atoms may be printed a cell apart. The minima and saddles are r²SCAN+rVV10's.", "the path's start": "Ga2 7.77 6.73 14.86; P3 7.75 9.12 15.09; Ga10 5.67 5.82 13.80; Ga11 9.85 5.84 13.80; Ga14 5.93 9.53 13.61; Ga15 9.57 9.52 13.60; O125 7.70 6.49 17.06; H126 7.55 7.42 17.29; H127 6.91 6.01 17.31", "the saddle": "Ga2 7.76 6.60 15.00; P3 7.75 9.08 14.91; Ga10 5.68 5.82 13.82; Ga11 9.83 5.84 13.81; Ga14 5.81 9.55 13.60; Ga15 9.70 9.53 13.60; O125 7.82 7.06 16.90; H126 7.74 8.38 16.35; H127 7.03 6.82 17.40", "the path's end": "Ga2 7.76 6.49 15.20; P3 7.75 8.97 14.86; Ga10 5.74 5.81 13.84; Ga11 9.78 5.84 13.83; Ga14 5.78 9.55 13.57; Ga15 9.72 9.53 13.57; O125 7.76 6.44 17.02; H126 7.77 9.63 16.11; H127 7.74 5.53 17.35"}, "run_times": ["relaxations with the learned potential PET-MAD and D3(BJ) (124 atoms): 49 s on 8 vCPUs (AMD EPYC).", "search for the step's paths with the learned potential PET-MAD and D3(BJ) (127 atoms): 2,287 s on 16 vCPUs (AMD EPYC).", "r²SCAN+rVV10 relaxation in VASP, with the learned potential PET-MAD choosing the steps, 3 runs (124 to 127 atoms): 1,666 to 2,306 s each on 32 vCPUs (Intel Xeon).", "r²SCAN+rVV10 single point in VASP, after a rough start in RPBE, 6 runs (124 to 127 atoms): 790 to 1,346 s each on 32 vCPUs (AMD EPYC, Intel Xeon).", "r²SCAN+rVV10 relaxation of a molecule in VASP, with the learned potential PET-MAD choosing the steps (3 atoms): 133 s on 8 vCPUs (Intel Xeon).", "r²SCAN+rVV10 single point of a molecule in VASP, after a rough start in RPBE (3 atoms): 155 s on 8 vCPUs (AMD EPYC).", "r²SCAN+rVV10 search for saddles and their ends in VASP, with the learned potential PET-MAD choosing the steps (127 atoms): 10,464 s on 32 vCPUs (Intel Xeon).", "rev-vdW-DF2 single point of a molecule in VASP, after a rough start in RPBE (3 atoms): 42 s on 8 vCPUs (AMD EPYC).", "RPBE single point of a molecule in VASP, after a rough start in RPBE (3 atoms): 24 s on 8 vCPUs (AMD EPYC).", "HSE06-D3(BJ) single point of a molecule in VASP, after a rough start in RPBE (3 atoms): 37 s on 8 vCPUs (AMD EPYC).", "rev-vdW-DF2 single point in VASP, after a rough start in RPBE, 4 runs (124 to 127 atoms): 684 to 977 s each on 16 vCPUs (AMD EPYC, Intel Xeon).", "RPBE single point in VASP, after a rough start in RPBE, 4 runs (124 to 127 atoms): 430 to 716 s each on 16 vCPUs (AMD EPYC, Intel Xeon).", "HSE06-D3(BJ) single point in VASP, after a rough start in RPBE, 4 runs (124 to 127 atoms): 1,966 to 4,682 s each on 32 vCPUs (AMD EPYC).", "r²SCAN+rVV10 force constants by finite differences in VASP, 4 runs (124 to 127 atoms): 11,541 to 23,988 s each on 32 vCPUs (AMD EPYC).", "r²SCAN+rVV10 force constants by finite differences in VASP (3 atoms): 594 s on 8 vCPUs (AMD EPYC)."]}